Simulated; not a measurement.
{"formula": "CdC4O4·2H2O", "space_group": "P2_1/c", "property": "orbital make-up of the electronic states", "method": {"name": "r²SCAN+rVV10, with Löwdin's projections of the states", "program": "our DFT code", "known_error": "In our tests on 61 crystals, our DFT code and VASP agreed within 0.05 eV on a centre and 1 point on a share nine times in ten, but another choice of orbitals often changes a share by 10 to 60% of itself, and typically moves a centre by 0.1 eV, or by 0.3 for an early metal's d and 0.7 for a metal's p."}, "notes": ["Our DFT code projects the states on free atoms' orbitals, made orthogonal by Löwdin's method, and our own script averages over energy, so counts and shares are approximate.", "A shell's centre is the mean energy of the middle 80% of its filled states, over all its element's atoms, and its marks are the means around their 10% and 90% points. Its count includes its share of the bonds, so a formally empty shell has one too.", "What a shell has below the lowest energy that is counted, as in the 2s bands of N, O and F, is left out, so its count can be short.", "In our tests against measurement (in arXiv:1505.05245 and arXiv:2007.11150), r²SCAN put the d states of Zn and Cd 1.6 to 3.2 eV too high.", "Energies are from the valence-band top, and states are counted down to −12 eV, or −17 for Cd 4d. A shell may have gaps between its marks, so its centre is a mean and needn't be a level. Weight in a distant band can pull a mark far out, and the centre too.", "The shares of the highest filled and the lowest empty state are means over any states that are degenerate with them. Those within 0.3 eV can differ, since a flatter band nearby can outweigh that state.", "The rest of the states lies in shells that aren't named, such as most elements' outer s, or in no orbital, as between the atoms. At the lowest empty state it is so large that the named shells are a poor description. Most metals' empty p shells aren't projected on, so their neighbours' counts and shares take in part of that weight.", "The remaining notes are on the crystal's structure and ground state.", "The gap in r²SCAN+rVV10 is typically 20 to 30% too narrow, by our tests."], "structure": {"cell": {"a": 8.256, "b": 11.976, "c": 6.132, "beta": 104.84}, "sites": [["Cd", "4e", 0.23, 0.1308, 0.1912], ["H", "4e", 0.0456, 0.5572, 0.7717], ["H", "4e", 0.2378, 0.5953, 0.8245], ["H", "4e", 0.257, 0.14, 0.6638], ["H", "4e", 0.4289, 0.1893, 0.623], ["C", "4e", 0.1591, 0.6561, 0.3364], ["C", "4e", 0.2263, 0.5446, 0.3172], ["C", "4e", 0.3192, 0.704, 0.3225], ["C", "4e", 0.3847, 0.5921, 0.2996], ["O", "4e", 0.0275, 0.6996, 0.3618], ["O", "4e", 0.1619, 0.5316, 0.8247], ["O", "4e", 0.1731, 0.055, 0.8202], ["O", "4e", 0.3027, 0.1958, 0.5744], ["O", "4e", 0.3756, 0.6987, 0.831], ["O", "4e", 0.4822, 0.0515, 0.2256]], "relaxed_in": "r²SCAN+rVV10", "starting_structure": "a measured one from the Crystallography Open Database"}, "values": {"filled_shells": {"Cd 4d": {"electrons_per_atom": 10.0, "centre_eV": -7.26, "lower_mark_eV": -8.3, "upper_mark_eV": -5.2}, "H 1s": {"electrons_per_atom": 0.4, "centre_eV": -8.39, "lower_mark_eV": -9.7, "upper_mark_eV": -5.1}, "C 2p": {"electrons_per_atom": 2.2, "centre_eV": -6.11, "lower_mark_eV": -10.0, "upper_mark_eV": -1.3}, "O 2p": {"electrons_per_atom": 4.9, "centre_eV": -4.78, "lower_mark_eV": -8.7, "upper_mark_eV": -1.4}}, "shares_within_0.3_eV_of_the_valence_band_top_percent": {"O 2p": 69, "C 2p": 25, "Cd 4d": 1, "H 1s": 1, "the rest": 4}, "shares_within_0.3_eV_of_the_conduction_band_bottom_percent": {"C 2p": 65, "O 2p": 24, "H 1s": 1, "the rest": 10}, "shares_of_the_highest_filled_state_percent": {"O 2p": 70, "C 2p": 24, "Cd 4d": 2, "H 1s": 1, "the rest": 4}, "shares_of_the_lowest_empty_state_percent": {"C 2p": 15, "H 1s": 12, "O 2p": 7, "the rest": 66}}, "ground_state": {"method": "r²SCAN+rVV10", "program": "our DFT code", "energy_above_hull_meV_per_atom": 207, "magnetic_order": "none"}, "run_times": {"this_property": ["Our DFT code, r²SCAN+rVV10 single point with density of states (60 atoms, 60 k-points, 350-point k-mesh for the density of states): 87 s on 16 vCPUs (AMD EPYC)."]}}